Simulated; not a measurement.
{"formula": "MgHgBr4", "space_group": "R-3m", "property": "spin–orbit splittings at the band edges", "method": {"name": "r²SCAN with spin–orbit coupling", "program": "dft", "known_error": "In our tests on 11 semiconductors with no atom heavier than tellurium, r²SCAN's split-off energies were typically 5% under the measured ones (in Carrier and Wei, arXiv:cond-mat/0403409), while its gaps are usually too narrow, and its spin splittings have had only one test against measurement (Sakano et al., arXiv:1205.3005)."}, "notes": ["The bands, and so the gap, were made self-consistent with spin–orbit coupling, with no atom moved.", "The crystal has an inversion, which with time reversal keeps every level twofold, so no band's spins are split.", "Coordinates of k are in the reciprocal axes of the conventional cell.", "The remaining notes are on the crystal's structure and ground state.", "The gap of a halide in r²SCAN+rVV10 is typically 25 to 35% too narrow, by our tests.", "With spin–orbit coupling a gap in r²SCAN+rVV10 is usually too narrow, so it needn't be nearer the real one than the gap without."], "structure": {"cell": {"a": 3.924, "c": 37.882}, "sites": [["Mg", "3a", 0, 0, 0], ["Hg", "3b", 0, 0, 0.5], ["Br", "6c", 0, 0, 0.123], ["Br", "6c", 0, 0, 0.2947]], "relaxed_in": "r²SCAN+rVV10", "starting_structure": "a calculated one, made by putting other elements into a structure from the Materials Project or the Crystallography Open Database and relaxing it with the learned potential PET-OMat"}, "values": {"r²SCAN_gap_without_the_coupling_eV": 2.62, "r²SCAN_gap_with_the_coupling_eV": 2.49, "valence_top_at": "zone-boundary point k = (0, 0, 1.5)", "conduction_bottom_at": "Γ", "valence_spin_splitting_meV": 0, "valence_spin_splitting_coefficient_α_eV_Å": 0, "conduction_spin_splitting_meV": 0, "conduction_spin_splitting_coefficient_α_eV_Å": 0}, "ground_state": {"method": "r²SCAN+rVV10", "program": "dft", "energy_above_hull_meV_per_atom": 18, "magnetic_order": "none"}, "notes_on_the_results": {"notes": ["Without the coupling, neither edge is a threefold level that lies clear of the other bands, so no split-off energy is given."]}, "run_times": {"this_property": ["r²SCAN single point, 2 runs (6 atoms): 5 s (64 k-points) and 9 s (256 k-points) on 4 vCPUs (Intel Xeon).", "r²SCAN single point with band energies, 2 runs (6 atoms, 64 k-points): 7 s (bands at 6 k-points) and 11 s (bands at 48 k-points) on 4 vCPUs (Intel Xeon).", "r²SCAN+SOC single point with band energies (6 atoms, 64 k-points, with a search for the band edges over many further k-points): 5 s on 16 vCPUs (Intel Xeon).", "Together these used 3.5 vCPU-minutes."]}}